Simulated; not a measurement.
{"formula": "Ba2MgThS5", "space_group": "Cmc2_1", "property": "relaxed structure and formation energy", "method": {"name": "r²SCAN+rVV10", "program": "our DFT code"}, "notes": ["The values with spin–orbit coupling rest on a further run, with no atom moved. All the others leave it out. In our tests on ThN and ThTe, the coupling raised the formation energy by 0.01 eV per atom in our DFT code, but by 0.06 and 0.03 in VASP.", "The hull is built from a list of measured and predicted phases of these elements, in the same method. Most of those were relaxed by a learned potential and then loosely by DFT, which in a few left the potential's cell as it was.", "In our tests the cohesive energies of Th to Cm missed by up to 1 eV per atom.", "A label such as Ba1 counts that element's sites, in the structure's order.", "The formation energy is relative to bcc Ba, hcp Mg, fcc Th and orthorhombic S₈.", "Our list of phases has no other structure of this formula, so none was compared.", "Thorium has no stable isotope, so this crystal is radioactive.", "The gap in r²SCAN+rVV10 is typically 20 to 30% too narrow, by our tests."], "caution": "Some of these results are doubtful; see the notes after them.", "structure": {"cell": {"a": 4.231, "b": 17.668, "c": 12.917}, "sites": [["Ba", "4a", 0, 0.1074, 0], ["Ba", "4a", 0, 0.1259, 0.3911], ["Mg", "4a", 0, 0.4876, 0.2256], ["Th", "4a", 0, 0.2098, 0.6855], ["S", "4a", 0, 0.0539, 0.6471], ["S", "4a", 0, 0.2857, 0.0435], ["S", "4a", 0, 0.3048, 0.325], ["S", "4a", 0, 0.3668, 0.691], ["S", "4a", 0, 0.4986, 0.9105]], "relaxed_in": "r²SCAN+rVV10", "before_relaxation": {"source": "a calculated one from the Alexandria database", "space_group": "Cmc2_1", "cell": {"a": 4.274, "b": 17.961, "c": 13.126}, "sites": [["Ba", "4a", 0, 0.1033, 0], ["Ba", "4a", 0, 0.1256, 0.37], ["Mg", "4a", 0, 0.4547, 0.2344], ["Th", "4a", 0, 0.21, 0.6658], ["S", "4a", 0, 0.0549, 0.6399], ["S", "4a", 0, 0.2846, 0.0263], ["S", "4a", 0, 0.3115, 0.3033], ["S", "4a", 0, 0.3614, 0.6811], ["S", "4a", 0, 0.4968, 0.9038]]}}, "values": {"formation_energy_eV_per_atom": -2.243, "energy_above_hull_meV_per_atom": 43, "cohesive_energy_eV_per_atom": 5.35, "band_gap_eV": 2.21, "gap_is_direct": true, "least_direct_gap_eV": 2.21, "density_g_per_cm3": 4.75, "volume_Å3_per_atom": 26.82, "magnetic_order": "none", "formation_energy_with_spin_orbit_eV_per_atom": -2.243, "band_gap_with_spin_orbit_eV": 2.21, "least_direct_gap_with_spin_orbit_eV": 2.21, "dimensions_of_bonding": 3, "is_polar": true, "nearest_neighbours_Å": {"Mg–S": 2.4, "Th–S": 2.78, "Ba–S": 3.06}, "neighbours": {"Ba1 and Ba2": "8 S at 3.06 to 3.54 Å", "Mg": "4 S (1 at 2.40, 2 at 2.46 and 1 at 2.61 Å) [MgS₄, with angles of 94, 103, 116 and 119°]", "Th": "6 S (1 at 2.78, 2 at 2.79 and 3 at 2.80 Å) [ThS₆ octahedron, angles 82 to 99°]", "S1": "2 Mg at 2.46 Å (119° apart), 1 Th at 2.80 Å and 2 Ba at 3.42 and 3.54 Å", "S2 and S3": "2 Th at 2.79 to 2.80 Å (98 to 99° apart) and 3 Ba at 3.20 to 3.46 Å", "S4": "1 Mg at 2.61 Å, 1 Th at 2.78 Å and 4 Ba (2 at 3.28 and 2 at 3.34 Å)", "S5": "1 Mg at 2.40 Å and 4 Ba (2 at 3.06 and 2 at 3.08 Å)"}, "shortest_distances_of_other_pairs_Å": {"Ba–Mg": 3.87}, "lowest_mixture_of_other_formulas": [{"formula": "Ba3MgThS6", "space_group": "R-3c", "share_of_atoms": 0.733, "formation_energy_eV_per_atom": -2.325, "structure_is_by_analogy": true}, {"formula": "BaTh2S5", "space_group": "P2_1/c", "share_of_atoms": 0.178, "formation_energy_eV_per_atom": -2.423, "structure_is_from": "the Materials Project"}, {"formula": "MgS", "space_group": "Fm-3m", "share_of_atoms": 0.089, "formation_energy_eV_per_atom": -1.699, "structure_is_from": "the Materials Project"}], "energy_above_that_mixture_meV_per_atom": 43}, "notes_on_the_results": {"notes": ["DFT reaches this structure both by itself and after a learned potential has taken the relaxation's first steps. No distortion of lower symmetry was looked for, except any that an order of spins or orbitals brings, so the crystal may be unstable against one.", "The crystal's relaxation moved far from the starting structure.", "Through its 8 S, Ba1 shares faces with 3 Ba, edges with 3 Ba, 2 Mg and 3 Th, and corners with 4 Ba, 2 Mg and 3 Th. Through its 8 S, Ba2 shares faces with 3 Ba and 1 Th, edges with 3 Ba, 2 Mg and 2 Th, and corners with 4 Ba, 2 Mg and 2 Th. Through its 4 S, Mg shares edges with 4 Ba, and corners with 4 Ba, 2 Mg (Mg–S–Mg 119°) and 3 Th. Through its 6 S, Th shares a face with 1 Ba, edges with 5 Ba and 2 Th, and corners with 5 Ba and 3 Mg.", "No moments survive from a start with parallel spins.", "The band gap is direct, at the zone-boundary point k = (0, 1, 0). The valence bands are as high at Γ, to within 0.01 eV. Here k is in the reciprocal axes of the conventional cell."], "on_the_method": {"known_error": "On compounds with a large volume per atom in our tests, it missed measured formation enthalpies by 0.06 eV per atom and volumes by 1.7% on average. Its competing phases and elements may have used any of our builds. Put on one zero, their energies agreed within 0.13 meV per atom in nine of ten, but about one magnetic run in fifty ended in another state."}}, "run_times": {"relaxation_and_ground_state": ["The learned potential PET-MAD, first guess at the structure, which DFT may not use (18 atoms): 13 s on 4 vCPUs (AMD EPYC).", "Our DFT code, r²SCAN+rVV10 single point, 3 runs (18 atoms, 20 k-points): from 24 s to 66 s (spin-polarised) on 4 vCPUs (Intel Xeon), summing to 2.5 min.", "Our DFT code, r²SCAN+rVV10 single point (18 atoms, 96 k-points): 23 s on 16 vCPUs (Intel Xeon).", "Our DFT code, r²SCAN+rVV10 relaxation, 2 runs (18 atoms, 20 k-points): 21 s (7 steps) and 23 s (6 steps) on 16 vCPUs (Intel Xeon).", "Our DFT code, r²SCAN+rVV10 single point with band energies (18 atoms, 24 k-points, bands at 48 k-points): 48 s on 16 vCPUs (Intel Xeon).", "Our DFT code, r²SCAN+rVV10 single point with band energies (18 atoms, 24 k-points, bands at 8 k-points): 37 s on 4 vCPUs (Intel Xeon).", "Our DFT code, r²SCAN+rVV10+SOC single point with band energies (18 atoms, 20 k-points, bands at 10 k-points): 15 s on 16 vCPUs (AMD EPYC).", "Together these used 48 vCPU-minutes."]}}